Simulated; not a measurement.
{"formula": "VPd3", "space_group": "P6_3/mmc", "property": "optical response and colour of a metal", "method": {"name": "r²SCAN", "program": "dft", "known_error": "In our tests on 21 metals, its reflectance near 633 nm missed the measured one by 4 percentage points in the median, but by 19 to 28 in copper, TiN and AuAl₂, and in an earlier test by 38 in VN."}, "notes": ["The spectrum is that of independent particles, without local fields or spin–orbit coupling. The free electrons' damping isn't calculated, but taken as 0.1 eV. The transitions between bands are smeared by 0.1 eV, and their lifetimes, which would smooth peaks and dips, are left out.", "A reflectance is a flat surface's at normal incidence, and the colour is that of its mirror reflection in daylight. They and ε are means over polarisations. The film is free-standing and has that mean ε, and the sunlight is AM1.5G. The sphere is far smaller than the wavelength, and a value for a range is a mean over photon energy.", "These are the figures of the magnetic order that is given, and can change much with that order. The plasma energy and colour can be far off if the moments are false.", "The lowest plasmon is taken as the first energy at which ε₁ rises through zero with an ε₂ under 2, or under 5 if that zero is sharp. The strongest peak of energy loss can lie far higher. Over 8 eV ε₁ often grazes zero, so the plasmon can be many eV wide, and another zero could have counted. Its energy hasn't been tested against measurement.", "The remaining notes are on the crystal's structure and ground state.", "r²SCAN can give a metal moments that are too large, or that the real one lacks, and can choose the wrong order."], "structure": {"cell": {"a": 5.474, "c": 4.478}, "sites": [["V", "2c", "1/3", "2/3", 0.25], ["Pd", "6h", 0.8313, 0.6626, 0.25]], "relaxed_in": "r²SCAN", "starting_structure": "a calculated one from the Materials Project"}, "values": {"unscreened_plasma_energy_of_free_electrons_eV": 3.98, "least_unscreened_plasma_energy_over_polarisations_eV": 3.33, "polarisation_of_plasmon_and_onset": "across c", "lowest_plasmon_eV": 8.84, "interband_onset_eV": null, "reflectance_percent": {"450 nm": 61, "550 nm": 63, "633 nm": 63, "650 nm": 63}, "permittivity_at_633_nm": {"ε1": -1.7, "ε2": 34}, "interband_ε2": {"0.5 eV": 74, "0.75 eV": 63, "1 eV": 67, "1.25 eV": 34, "1.5 eV": 27, "2 eV": 33, "3 eV": 18, "5 eV": 5.9}, "plasmonic_quality_−ε1/ε2_at_633_nm": 0.05, "colour_CIELAB": {"L*": 83, "a*": -2, "b*": 2, "C*": 3}, "sunlight_absorbed_by_an_opaque_piece_percent": 35, "daylight_through_a_10_nm_film_percent": 14, "width_of_hyperbolic_range_eV": 0.0, "absorption_of_a_small_sphere_in_water_um2_per_um3": {"400 to 700 nm": 11, "700 to 1350 nm": 3.8}, "mean_interband_ε2_from_800_to_2500_nm": 52}, "ground_state": {"method": "r²SCAN", "program": "dft", "energy_above_hull_meV_per_atom": 0, "magnetic_order": "antiferromagnetic"}, "notes_on_the_results": {"notes": ["The free electrons' plasma energy is 3.98 eV (4.3 across c and 3.3 along c). The plasmon is given for light polarised across c, where the crystal conducts best. That polarisation's ε₁ first rises through zero at 0.80 eV, but with an ε₂ of 68 that is too damped to count as a plasmon. The lowest zero that is sharp, or has little loss, is the plasmon at 8.84 eV.", "For light polarised across c, the ε₂ of the transitions between bands is already over 1 at 0.3 eV, the lowest energy that is looked at, so no onset is given. A clear window, in which it stays under 1 just above the plasmon, is looked for only where the plasmon lies under 5 eV.", "At 633 nm, by axis, ε is −5.1 + 28i across c and 5.0 + 46i along c. Depending on the polarisation, it reflects 62% across c and 65% along c, a contrast of 2 points by the unrounded values.", "The absorption of a small sphere of it in water has no strong, clear peak between 0.5 and 5 eV, but rises to 87 μm² per μm³ by 5 eV. The sphere's plasmon needs ε₁ near −3.5 and a small ε₂.", "From 1.20 eV to 2.02 eV, ε₁ is negative for one polarisation and positive for another, and that is the widest of several such stretches. But to count as hyperbolic it has to be larger in size than ε₂ in both, and no such range is 0.05 eV wide. Within that stretch it comes nearest at 1.42 eV, where ε is −9.5 + 27i across c and 9.9 + 28i along c."]}, "run_times": {"this_property": ["r²SCAN single point with independent-particle optics (8 atoms, 891 k-points, 145 bands, k·p interpolation between the k-points, spin-polarised): 4.4 min on 4 vCPUs (Intel Xeon)."]}}